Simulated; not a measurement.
{"formula": "KNO3", "space_group": "Pnma", "property": "elastic stiffness", "method": {"name": "r²SCAN, from the stresses under strains of about 1% with the atoms relaxed, at 0 K", "program": "dft", "known_error": "In our tests of r²SCAN on semiconductors and insulators without moments, the bulk modulus was typically 6% from the measured one (167 crystals), and the shear modulus 4%, mostly too high (57)."}, "notes": ["The constants are the independent ones, in Voigt's notation, with x along a and y in the plane of a and b.", "The first three moduli are a polycrystal's, as Hill's means of Reuss's and Voigt's bounds, and they give the sound speeds and the Debye temperature. The hydrostatic bulk modulus is a single crystal's, in the limit of zero pressure. The minimum conductivity is Cahill's estimate of what vibrations alone would carry in the same solid fully disordered, at high temperature, and isn't the crystal's.", "An elastically stable crystal can still have unstable vibrations.", "The remaining notes are on the crystal's structure and ground state.", "The gap in r²SCAN is typically 20 to 30% too narrow, by our tests."], "values": {"bulk_modulus_GPa": 22.5, "shear_modulus_GPa": 12.9, "young_modulus_GPa": 32.4, "poisson_ratio": 0.26, "elastically_stable": true, "elastic_constants_GPa": {"C11": 32.9, "C12": 11.0, "C13": 14.2, "C22": 54.8, "C23": 12.8, "C33": 42.6, "C44": 10.2, "C55": 12.9, "C66": 12.0}, "density_g_per_cm3": 2.4, "hydrostatic_bulk_modulus_GPa": 22.1, "bulk_modulus_bounds_GPa": [22.1, 22.9], "shear_modulus_bounds_GPa": [12.6, 13.2], "universal_anisotropy_index": 0.28, "bulk_over_shear_modulus": 1.75, "young_moduli_along_x_y_z_GPa": [27.3, 49.3, 35.2], "linear_compressibilities_along_x_y_z_per_TPa": [21.1, 10.9, 13.2], "longitudinal_sound_speed_km_per_s": 4.07, "transverse_sound_speed_km_per_s": 2.32, "mean_sound_speed_km_per_s": 2.57, "debye_temperature_K": 318, "minimum_lattice_thermal_conductivity_W_per_m_K": 0.83}, "measured": ["Measured: Poisson's ratio 0.32.", "Measured: Young's modulus 18.9 GPa.", "Measured: density 2.11 g/cm³ (saltpeter, 283.8 K).", "Measured: density 2.109 g/cm³ (α, orthorhombic, G0_2).", "Measured: density 2.105 g/cm³.", "Measured: shear modulus 7.17 GPa."], "structure": {"cell": {"a": 7.464, "b": 5.573, "c": 6.733}, "sites": [["K", "4c", 0.0149, 0.25, 0.1887], ["N", "4c", 0.153, 0.25, 0.6308], ["O", "4c", 0.0548, 0.25, 0.7807], ["O", "8d", 0.2011, 0.0554, 0.5531]], "relaxed_in": "r²SCAN", "starting_structure": "a calculated one from the Materials Project"}, "ground_state": {"method": "r²SCAN", "program": "dft", "energy_above_hull_meV_per_atom": 0, "magnetic_order": "none"}, "run_times": {"this_property": ["r²SCAN relaxation in a fixed cell for the elastic constants, 7 runs (20 atoms, 72 k-points): from 13 s (5 steps) to 34 s (6 steps) on 16 vCPUs (Intel Xeon), summing to 2.6 min."]}}